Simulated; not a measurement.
{"formula": "Na3Tl3FeBr8", "space_group": "C2/m", "property": "band gap", "method": {"name": "HSE06, without phonons or spin–orbit coupling, but for the values that name the coupling", "program": "dft", "known_error": "In our tests on 44 magnetic insulators of 3d metals, HSE06 missed the measured gap, mostly an edge of absorption, by 0.7 eV on average, and was usually too wide."}, "notes": ["Whether the gap is direct is judged in the zone of the magnetic cell, which is twice as large as the crystal's primitive cell and folds its bands.", "Excitations within a partly filled d shell can absorb light far below this gap.", "That is with the moments along c, and is only an estimate, since a magnet's band edges may be other states in the two methods.", "The remaining notes are on the crystal's structure and ground state.", "r²SCAN+U+rVV10 can choose the wrong magnetic order, or give one to a crystal that really has none.", "With a U, an order of the d orbitals can distort a crystal far more than it really does."], "values": {"band_gap_eV": 3.51, "gap_type": "indirect", "least_direct_gap_eV": 3.59, "band_gap_with_spin_orbit_eV": 3.44, "sizes_of_the_largest_moments_within_atomic_spheres_μB": {"Fe": 3.67}}, "structure": {"cell": {"a": 14.562, "b": 8.414, "c": 9.066, "beta": 122.26}, "sites": [["Na", "2a", 0, 0, 0], ["Na", "4e", 0.25, 0.25, 0], ["Tl", "2d", 0, 0.5, 0.5], ["Tl", "4f", 0.25, 0.25, 0.5], ["Fe", "2b", 0, 0.5, 0], ["Br", "4i", 0.2377, 0, 0.2133], ["Br", "4i", 0.2802, 0, 0.8009], ["Br", "8j", 0.0103, 0.2721, 0.8035]], "relaxed_in": "r²SCAN+U+rVV10 (U = 2.5 eV on Fe)", "starting_structure": "a calculated one from the Alexandria database"}, "ground_state": {"method": "r²SCAN+U+rVV10", "program": "dft", "energy_above_hull_meV_per_atom": 46, "band_gap_eV": 2.88, "band_gap_with_spin_orbit_eV": 2.81, "magnetic_order": "antiferromagnetic"}, "notes_on_the_results": {"notes": ["The gap with spin–orbit coupling is HSE06's, less the 0.07 eV that the coupling takes from the gap in r²SCAN+U+rVV10 on this structure.", "The remaining notes are on the crystal's structure and ground state.", "The crystal's structure is within 0.1 Å of space group R-3m.", "The crystal's relaxation began in space group R-3m with 15 atoms in the primitive cell, and didn't keep that symmetry.", "The spins lie 8.4 Å or more apart and hardly couple, so they would be paramagnetic at all but the lowest temperatures."]}, "run_times": {"this_property": ["HSE06 single point with band energies (30 atoms, 6 k-points, bands at 7 k-points, spin-polarised): 92 s on 32 vCPUs (AMD EPYC)."]}}